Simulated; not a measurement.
{"formula": "K2TeClF5", "space_group": "P2_1/c", "property": "elastic stiffness", "method": {"name": "r²SCAN, from the stresses under strains of about 1% with the atoms relaxed, at 0 K", "program": "dft", "known_error": "In our tests of r²SCAN on semiconductors and insulators without moments, the bulk modulus was typically 6% from the measured one (167 crystals), and the shear modulus 4%, mostly too high (57)."}, "notes": ["The constants are the independent ones, in Voigt's notation, with x along a and y in the plane of a and b.", "The first three moduli are a polycrystal's, as Hill's means of Reuss's and Voigt's bounds, and they give the sound speeds and the Debye temperature. The hydrostatic bulk modulus is a single crystal's, in the limit of zero pressure. The minimum conductivity is Cahill's estimate of what vibrations alone would carry in the same solid fully disordered, at high temperature, and isn't the crystal's.", "An elastically stable crystal can still have unstable vibrations.", "The values leave out spin–orbit coupling.", "The remaining notes are on the crystal's structure and ground state.", "The gap of a halide in r²SCAN is typically 25 to 35% too narrow, by our tests.", "With spin–orbit coupling a gap in r²SCAN is usually too narrow, so it needn't be nearer the real one than the gap without."], "caution": "The crystal's structure or ground state is in some doubt; see the notes after the results.", "values": {"bulk_modulus_GPa": 19.3, "shear_modulus_GPa": 9.3, "young_modulus_GPa": 24.0, "poisson_ratio": 0.29, "elastically_stable": true, "elastic_constants_GPa": {"C11": 29.1, "C12": 17.6, "C13": 8.4, "C22": 30.8, "C23": 13.3, "C33": 37.0, "C44": 9.1, "C55": 5.9, "C66": 16.6, "C15": -1.5, "C25": -0.3, "C35": -1.2, "C46": -1.9}, "density_g_per_cm3": 3.16, "hydrostatic_bulk_modulus_GPa": 19.1, "bulk_modulus_bounds_GPa": [19.1, 19.5], "shear_modulus_bounds_GPa": [8.4, 10.2], "universal_anisotropy_index": 1.0, "bulk_over_shear_modulus": 2.08, "young_moduli_along_x_y_z_GPa": [18.7, 18.1, 31.0], "linear_compressibilities_along_x_y_z_per_TPa": [22.4, 12.0, 17.9], "longitudinal_sound_speed_km_per_s": 3.17, "transverse_sound_speed_km_per_s": 1.72, "mean_sound_speed_km_per_s": 1.92, "debye_temperature_K": 211, "minimum_lattice_thermal_conductivity_W_per_m_K": 0.5}, "structure": {"cell": {"a": 4.549, "b": 10.495, "c": 15.427, "beta": 106.06}, "sites": [["K", "4e", 0.1477, 0.0772, 0.3943], ["K", "4e", 0.1791, 0.6564, 0.4217], ["Te", "4e", 0.3287, 0.6315, 0.6809], ["Cl", "4e", 0.3339, 0.1302, 0.5983], ["F", "4e", 0.071, 0.139, 0.9015], ["F", "4e", 0.1196, 0.0057, 0.2278], ["F", "4e", 0.1292, 0.7427, 0.2407], ["F", "4e", 0.3575, 0.504, 0.5863], ["F", "4e", 0.3675, 0.7256, 0.0978]], "relaxed_in": "r²SCAN", "starting_structure": "a measured one from the Crystallography Open Database"}, "ground_state": {"method": "r²SCAN", "program": "dft", "energy_above_hull_meV_per_atom": 0, "magnetic_order": "none"}, "notes_on_the_results": {"notes": ["The remaining notes are on the crystal's structure and ground state.", "The ground state's band edges weren't searched for again with spin–orbit coupling, so its gap with that may be too wide."]}, "run_times": {"this_property": ["r²SCAN relaxation in a fixed cell for the elastic constants, 9 runs (36 atoms, 36 k-points): from 26 s (6 steps) to 51 s (7 steps) on 16 vCPUs, summing to 5.4 min."]}}